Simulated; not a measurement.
{"defect": "a vacancy of O", "place": "1.2 Å into the amorphous SiO₂ from interface 1, the upper (110) face of Si under SiO₂", "stack": "HfO₂/SiO₂ on Si(110)", "series": ["the O vacancy in a stack of HfO₂/SiO₂ on Si(110), by its depth at interface 1, the upper (110) face of Si under SiO₂"], "model": "The clean cell has 290 atoms and is 10.9 × 11.5 Å in the plane. It repeats 15 Å of Si, 5 Å of amorphous SiO₂, 10 Å of amorphous HfO₂ and 5 Å of amorphous SiO₂, with no vacuum. The cell is a periodic stack of 15 Å of Si(110), at its own r²SCAN lattice in the plane, and 10 Å of amorphous HfO₂, of about 8.9 g/cm³, with 5 Å of amorphous SiO₂ between them on each side. The channel's two faces have 20 Si–O and 4 Si–H bonds. The film has just enough oxygen to close every shell. The learned potentials NEP89 and PET-MAD melted the film and cooled it over about 160 ps, with restraints that kept the faces' chosen bonds, the layers and a small dipole, and kept it from crystallising. It was chosen from several such quenches for a clean gap and a weak field in the channel, in r²SCAN. r²SCAN made and undid 24 defects in it, to let it settle, and relaxed its atoms and its period. A real interface has many local structures, and this is only one model.", "method": "Plane-wave PAW DFT in our DFT code, with waves that fade out about a cutoff of 510 eV and end at 561, the one k-point (¼, ¼, ¼) and 0.01 eV of Gaussian smearing. The meta-GGA r²SCAN and the screened hybrid HSE06 each relaxed all the atoms, at a fixed lattice. The learned potential PET-MAD, which knows no charge, relaxed 46 starts near this site and proposed 12 forms. Rough neutral single points, and then the relaxed states' orbitals, suggested which charges could be stable with the Fermi level between about -1.6 and 2.7 eV on HSE06's scale below. No charge past ±4 was tried, nor past ±2 in a cell that differs from the clean one only by an O atom or an added H. r²SCAN relaxed the likeliest forms, and some that were built by rule, with the charge +2, +1, 0, −1 or −2. In each charge that it held, it also relaxed any new form among the lowest two that another learned potential found from those forms and 32 or more distortions. That search had two rounds, whose starts and forms are counted together, repeats included. The second had more and other distortions, and handed up to twice as many forms to r²SCAN. In the end each charge's Gaussian was moved across the layers from the defect's centre, by its fitted dipole over that charge and by 4 Å at most. The dipole was fitted again there, and that correction is the one used unless it gave a lower energy. The forms were then ranked again. HSE06 relaxed the lowest of them and further starts, with the charge +2, +1, 0, −1 or −2. Each charge's lowest state was then solved again, in every functional, with a free spin and a search for lower electronic states. A charge counts only if it stays at the defect. Its periodic images are removed by this study's own solution of Komsa and Pasquarello's model, with a Gaussian charge and a fitted dipole between layers of calculated permittivity, lined up at the far atoms. As a check, HSE06 relaxed each state again in a cell of twice the area, without that search. A layer's band edges are calculated apart, in the same functional on a k-mesh, and lined up by the potential at its inner atoms. They are the bulk material's, and lack a thin layer's confinement, though a monolayer's are those of the lone sheet. A crystal's have r²SCAN's shift from spin–orbit coupling, which nothing else has, and a glass's lie in the tails of its bands. No energy has vibrations or temperature.", "known_errors": "Against 10 measured levels of dangling bonds at Si and SiC under SiO₂, HSE06 was 0.58 eV off on average (28% of the gap). That failed our check, as it did no better between like cases than predicting no change. On Si its +1/0 levels were on average 0.31 eV too low (28%), and its 0/−1 levels 0.13 eV too high (12%). On SiC those of a C adatom over a second-layer C, which may not be the measured centre, were 2.01 eV too high (62%). Against 46 measured levels of main-group defects in bulk crystals, placed in the middle of such stacks' channels, HSE06 gave a value for 43, and was 0.13 eV off on average (7% of the gap). That missed our marks, but beat predicting no change between like cases. Against 24 measured levels of transition metals placed likewise, HSE06 was 0.18 eV off on average (13% of the gap). That passed our check. Against 9 measured levels in insulators, which are less surely assigned, HSE06 gave a value for 7, and was 0.54 eV off on average (8% of the insulator's calculated gap), mostly too low. That missed our marks, but beat predicting no change between like cases. Against 36 measured valence offsets at insulators, HSE06 was 0.73 eV off on average (36% of their size), mostly too low. That missed our marks, but beat predicting no change between like cases. HSE06's isotropic hyperfine couplings were a median of 22% from 9 measured ones. That missed our marks, but beat predicting no change between like cases. This stack's HSE06 barrier for holes from Si into amorphous SiO₂, as a mean over its interfaces, is 0.91 eV (20%) under the median of 4 laboratories' measurements. This stack's HSE06 barrier for holes from amorphous HfO₂ into amorphous SiO₂, as a mean over its interfaces, is 0.26 eV (25%) under the median of 2 laboratories' measurements. This stack's HSE06 barrier for electrons from the valence edge of Si into amorphous SiO₂, as a mean over its interfaces, is 0.33 eV (8%) under the median of 2 laboratories' measurements. A 4×4 k-mesh moved r²SCAN's formation energies of seven defects by up to 0.03 eV (about 1%) in a stack on Si that is 12 Å wide, and a Si vacancy's by 0.18 eV (about 5%) in one of 11 Å. The search for forms had one round unless the method says two, and it can miss a lower one, above all in a glass. After one round, a harder search put some charge over 0.1 eV lower in r²SCAN in 18 of 70 random defects, by 0.55 eV on average (19% of those formation energies) and up to 1.3. After two, a third round did so in 8 of 50 others, by 0.47 eV on average (23% of those formation energies) and up to 1.0. A state with fewer than two unpaired electrons had our DFT code's light search for lower electronic states, and its standard one lowered none of 180 such states. In 139 defects, VASP's r²SCAN levels on the same structures differed by 0.02 eV on average (0.8% of the first layer's HSE06 gap).", "notes": ["In HSE06's charge 0 one of the stack's own H atoms has left its bond (Si92–H104), which makes another defect. Its energy and levels include that reaction.", "In HSE06's charge +1 the atoms that have moved or rebonded reach nearly or right across the cell, so that form may need its own periodic images. A cell of twice the area gave no check of it.", "In a cell of twice the area, charge −2 didn't stay at the defect or gave no result, so it may be bound only by the small cell.", "The defect may have further levels in its own layer's wider gap, since a charge whose orbital lies in the bands of Si can't be kept on it here.", "At a level outside the gap of Si, one of the two charges would in time give its carrier to those bands. It stays at the defect here, since this thin cell's gap is wider or its own atoms hold it.", "In the cell of twice the area, the stack rearranged far from the defect in charge +2, so that gives no check."], "conventions": "Edges, levels and orbitals count from each functional's own valence edge of Si, where that layer comes nearest to the defect. A formation energy has the Fermi level there, and exchanges atoms with O₂ molecules. Atoms keep their numbers in the clean stack. The near atoms' places count from the defect's centre, with z across the layers. Each is at its periodic image nearest that, so a bond may cross the cell's edge. An IAO charge is an atom's charge in our DFT code's intrinsic atomic orbitals. A distortion includes any shift of whole layers against each other, which so small a cell can exaggerate.", "the_site_in_the_clean_stack_in_HSE06": {"atoms": [{"atom": "O97", "bonds_angstrom": ["Si 1.605", "Si 1.674"], "bond_angles_degrees": [142.2], "iao_charge": -0.88}], "distances_between_its_neighbours_angstrom": [3.1]}, "band_edges_eV": {"HSE06": {"Si": {"valence": 0.0, "conduction": 1.13}, "amorphous SiO₂": {"valence": -3.58, "conduction": 3.9}, "amorphous HfO₂": {"valence": -2.85, "conduction": 2.7}}, "HISS": {"Si": {"valence": 0.0}, "amorphous SiO₂": {"valence": -4.08, "conduction": 4.46}, "amorphous HfO₂": {"valence": -3.23, "conduction": 3.12}}, "TASK": {"Si": {"valence": 0.0, "conduction": 1.0}, "amorphous SiO₂": {"valence": -3.39, "conduction": 5.11}, "amorphous HfO₂": {"valence": -2.6, "conduction": 2.72}}, "r²SCAN": {"Si": {"valence": 0.0, "conduction": 0.76}, "amorphous SiO₂": {"valence": -3.0, "conduction": 3.37}, "amorphous HfO₂": {"valence": -2.37, "conduction": 2.08}}, "G₀W₀ from HSE06, in the bulk crystal, on HSE06's scale, with no like correction to the defect's levels": {"known_error": "G₀W₀'s edges aren't shown to be better than the hybrids'.", "Si": {"valence": -0.55, "conduction": 0.86}}}, "lowest held charges as the Fermi level rises through the gap of Si": {"HSE06": ["0"], "HISS": ["0"], "TASK": ["0"], "r²SCAN": ["0"]}, "charge_transition_levels": [{"charges": "+2/+1", "against Si": {"in the gap": ["HSE06", "HISS", "r²SCAN"], "under the valence edge": ["TASK"]}, "in_HSE06": {"both_charges_can_be_the_lowest": false, "from the edges of Si, eV": {"under_conduction": 0.88}, "from the edges of amorphous SiO₂, eV": {"over_valence": 3.82, "under_conduction": 3.65}, "from the edges of amorphous HfO₂, eV": {"over_valence": 3.1, "under_conduction": 2.46}, "at the fixed atoms of charge +2": {"relaxation_energy_eV": 0.18}, "at the fixed atoms of charge +1": {"relaxation_energy_eV": 0.26}}}, {"charges": "+2/0", "eV": {"HSE06": -0.45, "HISS": -0.29, "TASK": -0.78, "r²SCAN": -0.71}, "against Si": {"under the valence edge": ["HSE06", "HISS", "TASK", "r²SCAN"]}, "in_HSE06": {"both_charges_can_be_the_lowest": true, "note": "The two charges differ in their bonds, so the distortion and any relaxation energy include that rebonding, which may have a barrier.", "from the edges of Si, eV": {"over_valence": -0.45, "under_conduction": 1.57}, "from the edges of amorphous SiO₂, eV": {"over_valence": 3.13, "under_conduction": 4.34}, "from the edges of amorphous HfO₂, eV": {"over_valence": 2.41, "under_conduction": 3.15}}}, {"charges": "+1/0", "eV": {"HSE06": -1.14, "HISS": -0.91, "TASK": -1.5, "r²SCAN": -1.43}, "against Si": {"under the valence edge": ["HSE06", "HISS", "TASK", "r²SCAN"]}, "in_HSE06": {"both_charges_can_be_the_lowest": false, "note": "The two charges differ in their bonds, so the distortion and any relaxation energy include that rebonding, which may have a barrier.", "from the edges of Si, eV": {"over_valence": -1.14, "under_conduction": 2.26}, "from the edges of amorphous SiO₂, eV": {"over_valence": 2.44, "under_conduction": 5.03}, "from the edges of amorphous HfO₂, eV": {"over_valence": 1.72, "under_conduction": 3.84}}}, {"charges": "0/−1", "eV": {"HSE06": 1.62, "HISS": 1.93}, "against Si": {"over the conduction edge": ["HSE06", "HISS", "TASK", "r²SCAN"]}, "in_HSE06": {"both_charges_can_be_the_lowest": true, "mass_weighted_distortion_angstrom_root_u": 10.0, "note": "The two charges differ in their bonds, so the distortion and any relaxation energy include that rebonding, which may have a barrier.", "from the edges of Si, eV": {"over_valence": 1.62, "under_conduction": -0.49}, "from the edges of amorphous SiO₂, eV": {"over_valence": 5.19, "under_conduction": 2.28}, "from the edges of amorphous HfO₂, eV": {"over_valence": 4.47, "under_conduction": 1.08}, "at the fixed atoms of charge −1": {"relaxation_energy_eV": 0.45}, "eV in a cell of twice the area": 1.6}}, {"charges": "−1/−2", "against Si": {"over the conduction edge": ["HSE06", "HISS", "TASK"]}, "in_HSE06": {"both_charges_can_be_the_lowest": true, "mass_weighted_distortion_angstrom_root_u": 3.5, "that without the shift of the whole Si against the rest": 2.8, "from the edges of Si, eV": {"under_conduction": -0.71}, "from the edges of amorphous SiO₂, eV": {"over_valence": 5.41, "under_conduction": 2.06}, "from the edges of amorphous HfO₂, eV": {"over_valence": 4.68, "under_conduction": 0.87}, "at the fixed atoms of charge −2": {"relaxation_energy_eV": 0.19}}}], "U = E(q+1) + E(q−1) − 2E(q), in eV, by q": {"0": {"HSE06": 2.76, "HISS": 2.84, "TASK": 2.74, "r²SCAN": 2.66}}, "charge_states": [{"charge": "+2", "formation_energy_eV": {"HSE06": 5.95, "HISS": 6.06, "r²SCAN": 6.67}, "in_HSE06": {"net_spin_moment_mu_B": 0, "atoms": [{"atom": "Si254", "bonds_angstrom": {"O164": 1.575, "O196": 1.604, "O217": 1.657, "O243": 1.674}, "bond_angles_degrees": [89.7, 106.9, 109.9, 112.1, 112.6, 124.1], "iao_charge": 1.81, "iao_charge_in_the_clean_stack": 1.81}, {"atom": "Si85", "bonds_angstrom": {"Si92": 2.318, "Si93": 2.372, "Si77": 2.385}, "bond_angles_degrees": [106.1, 122.5, 125.9], "iao_charge": 0.17, "iao_charge_in_the_clean_stack": 0.55}, {"atom": "O174", "bonds_angstrom": {"Si230": 1.585, "Hf275": 2.012}, "bond_angles_degrees": [120.8], "iao_charge": -0.85, "iao_charge_in_the_clean_stack": -0.87}, {"atom": "Hf241", "bonds_angstrom": {"O237": 2.013, "O190": 2.048, "O270": 2.099, "O140": 2.133, "O219": 2.16, "O172": 2.273}, "iao_charge": 1.6, "iao_charge_in_the_clean_stack": 1.62}, {"atom": "O243", "bonds_angstrom": {"Si254": 1.674, "Si206": 1.678, "Hf184": 2.352}, "bond_angles_degrees": [88.0, 94.7, 147.6], "iao_charge": -0.91, "iao_charge_in_the_clean_stack": -0.85}, {"atom": "Hf253", "bonds_angstrom": {"O213": 1.869, "O126": 1.967, "O220": 2.045, "O256": 2.083, "O250": 2.294}, "iao_charge": 1.6, "iao_charge_in_the_clean_stack": 1.61}, {"atom": "O256", "bonds_angstrom": {"Hf184": 2.083, "Hf253": 2.083, "Hf224": 2.177}, "bond_angles_degrees": [106.5, 121.8, 127.1], "iao_charge": -0.8, "iao_charge_in_the_clean_stack": -0.82}, {"atom": "Hf265", "bonds_angstrom": {"O123": 2.012, "O220": 2.018, "O127": 2.035, "O287": 2.074, "O135": 2.187, "O183": 2.313}, "iao_charge": 1.56, "iao_charge_in_the_clean_stack": 1.57}], "distances_across_the_defect_angstrom": {"Si254–Si85": 4.57}, "new_bonds_angstrom": {"O135–Hf282": 2.29, "O150–Hf238": 2.73, "O177–Hf227": 2.4, "Hf218–O251": 2.69, "O243–Si254": 1.67, "O250–Hf253": 2.29}, "broken_bonds_angstrom": {"O174–Hf241": 2.91, "O243–Hf253": 3.3, "O256–Hf265": 3.13}, "largest_move_of_a_host_atom_angstrom": {"within 5 Å": 1.21, "beyond": 0.65}, "localised_orbitals": [{"eV": 0.5, "spin": "both", "filling": 0.0, "share_on_the_near_atoms": 0.6, "largest_shares": {"Si85": 0.42}}], "included_correction_for_periodic_images_eV": -0.01, "near_atoms_angstrom": {"Si85": [-0.85, -0.39, -2.08], "O196": [0.29, 0.96, 2.52], "Si254": [-1.17, 0.3, 2.43], "O217": [-2.06, 1.24, 1.4], "O164": [-1.05, -1.26, 2.32], "Si92": [-1.8, 1.71, -1.87], "O189": [0.29, -3.01, 1.26], "O99": [3.0, -1.46, -0.57], "H104": [-2.85, 1.77, -0.83], "O98": [3.21, 1.22, -0.41], "Si93": [-1.91, -2.45, -1.56], "Si228": [0.17, -2.28, 2.67], "O102": [0.57, 3.6, -0.44], "Si136": [3.82, 0.15], "Si77": [0.83, -0.2, -3.76], "Si90": [-0.3, 3.53, -1.85], "Si230": [0.79, 1.28, 4.04], "Si206": [-2.83, 1.92, 2.67], "O243": [-2.15, 0.79, 3.7], "O174": [2.37, 1.25, 4.09], "O126": [0.08, 0.1, 4.9], "Hf275": [3.38, -0.43, 3.65], "Hf184": [-4.13, 0.44, 4.93], "Hf253": [-0.83, 0.1, 6.65], "O219": [4.76, 0.68, 4.82], "O140": [4.37, 3.68, 4.08], "O256": [-2.75, 0.9, 6.42], "O250": [0.45, -1.77, 6.96], "O172": [-4.38, 2.64, 5.36], "O213": [1.34, 7.45], "Hf241": [4.3, 2.51, 5.86], "O190": [3.14, 1.4, 7.13], "O220": [-1.9, -1.36, 7.6], "O287": [-4.76, -1.03, 6.38], "O237": [2.89, 3.83, 6.44], "Hf224": [-3.26, 2.88, 7.15], "Hf265": [-3.83, 8.18], "O135": [-3.22, -3.53, 7.86], "O270": [-5.44, 3.12, 7.51], "O183": [-5.18, 8.78], "O127": [-3.33, -0.88, 10.07], "O123": [-5.19, -2.48, 9.25]}}, "higher_forms_without_the_electronic_search": {"r²SCAN": [{"eV_higher": 1.25, "net_spin_moment_mu_B": 0, "new_bonds_angstrom": {"Si77–Si92": 2.54, "Si85–H104": 1.72, "O135–Hf282": 2.29, "O150–Hf238": 2.66, "O177–Hf227": 2.43, "Hf218–O251": 2.66, "O243–Si254": 1.68, "O250–Hf253": 2.31}, "broken_bonds_angstrom": {"O174–Hf241": 2.89, "O243–Hf253": 3.33, "O256–Hf265": 3.14}}]}}, {"charge": "+1", "formation_energy_eV": {"HSE06": 6.2, "HISS": 6.38, "r²SCAN": 6.68}, "in_HSE06": {"net_spin_moment_mu_B": 1, "atoms": [{"atom": "Si254", "bonds_angstrom": {"O164": 1.574, "O196": 1.604, "O217": 1.654, "O243": 1.68}, "bond_angles_degrees": [89.6, 107.8, 109.9, 111.0, 111.3, 125.5], "iao_charge": 1.81, "iao_charge_in_the_clean_stack": 1.81}, {"atom": "Si85", "bonds_angstrom": {"Si92": 2.332, "Si77": 2.399, "Si93": 2.405}, "bond_angles_degrees": [101.4, 115.4, 119.0], "iao_charge": -0.08, "iao_charge_in_the_clean_stack": 0.55}, {"atom": "O174", "bonds_angstrom": {"Si230": 1.586, "Hf275": 2.017}, "bond_angles_degrees": [120.1], "iao_charge": -0.86, "iao_charge_in_the_clean_stack": -0.87}, {"atom": "Hf241", "bonds_angstrom": {"O237": 2.019, "O190": 2.055, "O270": 2.108, "O140": 2.123, "O219": 2.153, "O172": 2.263}, "iao_charge": 1.6, "iao_charge_in_the_clean_stack": 1.62}, {"atom": "O243", "bonds_angstrom": {"Si206": 1.679, "Si254": 1.68, "Hf184": 2.356}, "bond_angles_degrees": [87.8, 93.6, 147.6], "iao_charge": -0.92, "iao_charge_in_the_clean_stack": -0.85}, {"atom": "Hf253", "bonds_angstrom": {"O213": 1.87, "O126": 1.963, "O220": 2.044, "O256": 2.079, "O250": 2.318}, "iao_charge": 1.6, "iao_charge_in_the_clean_stack": 1.61}, {"atom": "O256", "bonds_angstrom": {"Hf253": 2.079, "Hf184": 2.086, "Hf224": 2.176}, "bond_angles_degrees": [106.5, 122.0, 127.0], "iao_charge": -0.8, "iao_charge_in_the_clean_stack": -0.82}, {"atom": "Hf265", "bonds_angstrom": {"O123": 2.015, "O220": 2.02, "O127": 2.039, "O287": 2.066, "O135": 2.177, "O183": 2.326}, "iao_charge": 1.56, "iao_charge_in_the_clean_stack": 1.57}], "distances_across_the_defect_angstrom": {"Si254–Si85": 4.26}, "new_bonds_angstrom": {"O135–Hf282": 2.33, "O150–Hf238": 2.73, "O177–Hf227": 2.41, "Hf218–O251": 2.69, "O243–Si254": 1.68, "O250–Hf253": 2.32}, "broken_bonds_angstrom": {"O174–Hf241": 2.88, "O243–Hf253": 3.29, "O256–Hf265": 3.14}, "largest_move_of_a_host_atom_angstrom": {"within 5 Å": 1.17, "beyond": 0.69}, "hirshfeld_spins": {"Si85": 0.58}, "hyperfine_couplings_MHz": [{"atom": "Si85", "isotope": "Si-29", "isotropic": -247.1, "principal_values": [-386.1, -178.6, -176.8]}, {"atom": "Si82", "isotope": "Si-29", "isotropic": -36.3, "principal_values": [-44.2, -33.1, -31.4]}, {"atom": "Si81", "isotope": "Si-29", "isotropic": -29.8, "principal_values": [-40.7, -24.9, -23.9]}, {"atom": "Si77", "isotope": "Si-29", "isotropic": 10.2, "principal_values": [8.6, 10.0, 12.0]}], "localised_orbitals": [{"eV": 0.05, "spin": "up", "filling": 1.0, "share_on_the_near_atoms": 0.38, "largest_shares": {"Si85": 0.24, "Si66": 0.04}}, {"eV": 1.5, "spin": "down", "filling": 0.0, "share_on_the_near_atoms": 0.63, "largest_shares": {"Si85": 0.42}}], "included_correction_for_periodic_images_eV": -0.12, "near_atoms_angstrom": {"Si85": [-0.63, -0.36, -1.76], "Si254": [-1.15, 2.41], "O196": [0.96, 2.52], "O217": [-2.04, 1.27, 1.39], "O164": [-1.03, -1.25, 2.32], "Si92": [-1.77, 1.67], "O189": [-3.01, 1.28], "O99": [3.04, -1.48, -0.55], "Si93": [-1.9, -2.4, -1.59], "H104": [-2.82, 1.82, -0.84], "O98": [3.23, 1.21, -0.4], "Si228": [0.19, -2.27, 2.67], "O102": [3.62, -0.43], "Si77": [0.8, -3.68], "Si136": [3.85, -0.22, 0.14], "Si90": [3.51, -1.86], "Si230": [0.8, 1.29, 4.05], "Si206": [-2.8, 1.93, 2.67], "O243": [-2.12, 0.79, 3.69], "O174": [2.39, 1.27, 4.09], "O126": [0.09, 4.92], "Hf275": [3.39, -0.42, 3.64], "Hf184": [-4.11, 0.46, 4.9], "Hf253": [-0.83, 0.12, 6.64], "O219": [4.77, 0.68, 4.82], "O140": [4.38, 3.68, 4.07], "O256": [-2.74, 0.91, 6.41], "O250": [0.48, -1.76, 6.99], "O172": [-4.38, 2.66, 5.37], "O213": [1.35, 7.45], "Hf241": [4.3, 2.52, 5.85], "O190": [3.14, 7.13], "O220": [-1.89, -1.36, 7.58], "O287": [-4.75, -1.02, 6.37], "O237": [2.89, 3.84, 6.44], "Hf224": [-3.26, 2.89, 7.15], "Hf265": [-3.82, 8.17], "O135": [-3.21, -3.52, 7.87], "O270": [-5.45, 3.12, 7.51], "O183": [-5.18, 0.34, 8.77], "O127": [-3.33, -0.88, 10.06], "O123": [-5.19, -2.47, 9.24]}}}, {"charge": "0", "formation_energy_eV": {"HSE06": 5.06, "HISS": 5.47, "r²SCAN": 5.25}, "in_HSE06": {"net_spin_moment_mu_B": 0, "atoms": [{"atom": "Si254", "bonds_angstrom": {"O217": 1.623, "O164": 1.628, "O196": 1.635, "Si85": 2.355}, "bond_angles_degrees": [93.0, 102.6, 103.8, 108.0, 110.8, 135.6], "iao_charge": 1.43, "iao_charge_in_the_clean_stack": 1.81}, {"atom": "Si85", "bonds_angstrom": {"H104": 1.494, "Si92": 2.326, "Si254": 2.355, "Si93": 2.362}, "bond_angles_degrees": [92.1, 93.4, 104.0, 115.4, 120.2, 120.7], "iao_charge": -0.01, "iao_charge_in_the_clean_stack": 0.55}, {"atom": "Si77", "bonds_angstrom": {"Si66": 2.323, "Si75": 2.348, "Si76": 2.408, "Si92": 2.439}, "bond_angles_degrees": [99.6, 100.3, 100.7, 105.3, 115.7, 136.0], "iao_charge": -0.02, "iao_charge_in_the_clean_stack": -0.04}, {"atom": "Si92", "bonds_angstrom": {"Si85": 2.326, "Si90": 2.383, "Si81": 2.41, "Si77": 2.439}, "bond_angles_degrees": [101.2, 107.3, 107.6, 108.2, 111.2, 120.7], "iao_charge": -0.03, "iao_charge_in_the_clean_stack": 0.01}, {"atom": "H104", "bonds_angstrom": {"Si85": 1.494}, "iao_charge": -0.04, "iao_charge_in_the_clean_stack": -0.06}, {"atom": "O174", "bonds_angstrom": {"Si230": 1.592, "Hf275": 2.001}, "bond_angles_degrees": [116.0], "iao_charge": -0.86, "iao_charge_in_the_clean_stack": -0.87}, {"atom": "Hf241", "bonds_angstrom": {"O237": 2.009, "O190": 2.046, "O270": 2.107, "O219": 2.142, "O140": 2.162, "O172": 2.202}, "iao_charge": 1.6, "iao_charge_in_the_clean_stack": 1.62}], "distances_across_the_defect_angstrom": {"Si254–Si85": 2.35}, "new_bonds_angstrom": {"Si77–Si92": 2.44, "Si85–H104": 1.49, "Si85–Si254": 2.35}, "broken_bonds_angstrom": {"Si77–Si85": 3.84, "Si92–H104": 3.05, "O174–Hf241": 2.93}, "largest_move_of_a_host_atom_angstrom": {"within 5 Å": 1.97, "beyond": 0.27}, "included_correction_for_periodic_images_eV": 0.0, "near_atoms_angstrom": {"Si85": [-0.29, -0.74], "Si254": [-0.76, 1.48], "O196": [0.52, 0.84, 2.19], "O164": [-0.96, -1.22, 2.39], "Si92": [-0.92, 1.22, -2.43], "O217": [-2.0, 1.12, 1.77], "H104": [-2.87, 0.03, -0.41], "O189": [0.24, -3.11, 1.32], "O99": [3.04, -0.57], "Si93": [-1.94, -2.48], "O98": [3.25, 1.24, -0.44], "O102": [0.58, 3.52, -0.46], "Si228": [0.13, -2.35, 2.72], "Si136": [3.85, -0.19, 0.15], "Si77": [0.8, 0.17, -3.82], "Si90": [3.43, -1.92], "Si230": [0.79, 1.13, 3.79], "Si76": [2.03, -1.9, -3.79], "O174": [2.38, 1.17, 3.95], "Si75": [2.43, 1.86, -3.82], "Hf275": [3.34, -0.55, 3.64], "Si81": [-2.82, 1.65, -3.84], "Si66": [-0.37, -0.1, -5.81], "O219": [4.64, 0.58, 4.87], "O140": [4.41, 3.63, 4.05], "O172": [-4.51, 2.51, 5.41], "Hf241": [4.22, 2.44, 5.84], "O190": [3.09, 1.34, 7.14], "O237": [2.79, 3.74, 6.4], "O270": [5.31, 3.15, 7.5]}}, "change of HSE06's formation energy in a cell of twice the area, eV": 0.05, "higher_forms_without_the_electronic_search": {"HSE06": [{"eV_higher": 0.05, "net_spin_moment_mu_B": 0, "new_bonds_angstrom": {"Si85–Si254": 2.51}, "broken_bonds_angstrom": {"O174–Hf241": 2.93}}, {"eV_higher": 0.09, "net_spin_moment_mu_B": 0, "new_bonds_angstrom": {"Si85–Si254": 2.54}, "broken_bonds_angstrom": {"O174–Hf241": 2.88}}], "r²SCAN": [{"eV_higher": 0.03, "net_spin_moment_mu_B": 0, "new_bonds_angstrom": {"Si85–Si254": 2.55}}]}}, {"charge": "−1", "formation_energy_eV": {"HSE06": 6.68, "HISS": 7.4, "r²SCAN": 6.48}, "in_HSE06": {"net_spin_moment_mu_B": 1, "atoms": [{"atom": "Si254", "bonds_angstrom": {"O217": 1.645, "O164": 1.647, "O196": 1.657, "Si85": 2.436}, "bond_angles_degrees": [99.5, 102.2, 102.4, 108.4, 118.3, 123.3], "iao_charge": 1.36, "iao_charge_in_the_clean_stack": 1.81}, {"atom": "Si85", "bonds_angstrom": {"Si92": 2.366, "Si93": 2.418, "Si254": 2.436}, "bond_angles_degrees": [97.3, 104.9, 112.3], "iao_charge": -0.2, "iao_charge_in_the_clean_stack": 0.55}, {"atom": "O174", "bonds_angstrom": {"Si230": 1.596, "Hf275": 1.997}, "bond_angles_degrees": [116.1], "iao_charge": -0.86, "iao_charge_in_the_clean_stack": -0.87}, {"atom": "Hf241", "bonds_angstrom": {"O237": 2.013, "O190": 2.057, "O270": 2.111, "O219": 2.129, "O140": 2.159, "O172": 2.198}, "iao_charge": 1.6, "iao_charge_in_the_clean_stack": 1.62}], "distances_across_the_defect_angstrom": {"Si254–Si85": 2.44}, "new_bonds_angstrom": {"Si85–Si254": 2.44}, "broken_bonds_angstrom": {"O174–Hf241": 2.94}, "largest_move_of_a_host_atom_angstrom": {"within 5 Å": 0.45, "beyond": 0.14}, "hirshfeld_spins": {"Si77": 0.17, "Si254": 0.09, "Si66": 0.07}, "hyperfine_couplings_MHz": [{"atom": "Si85", "isotope": "Si-29", "isotropic": -536.1, "principal_values": [-596.1, -511.0, -501.3]}, {"atom": "Si77", "isotope": "Si-29", "isotropic": -507.5, "principal_values": [-530.2, -499.1, -493.3]}, {"atom": "Si254", "isotope": "Si-29", "isotropic": -190.3, "principal_values": [-207.8, -182.7, -180.4]}, {"atom": "Si66", "isotope": "Si-29", "isotropic": -60.8, "principal_values": [-73.7, -56.0, -52.8]}], "localised_orbitals": [{"eV": 1.25, "spin": "up", "filling": 1.0, "share_on_the_near_atoms": 0.61, "largest_shares": {"Si77": 0.19, "Si66": 0.08, "Si254": 0.07}}], "included_correction_for_periodic_images_eV": -0.01, "near_atoms_angstrom": {"Si85": [-0.6, -1.09], "Si254": [-0.7, 0.13, 1.32], "O196": [0.49, 0.92, 2.16], "O164": [-0.93, -1.17, 2.3], "O217": [-2.02, 1.05, 1.64], "Si92": [1.68, -1.75], "Si93": [-2.28], "O189": [-3.08, 1.31], "O99": [3.07, -1.47, -0.57], "O98": [3.28, 1.22, -0.4], "Si228": [0.13, -2.3, 2.69], "H104": [-2.84, 2.08, -0.77], "Si77": [0.75, -0.12, -3.54], "O102": [0.6, 3.59, -0.48], "Si136": [3.89, -0.23, 0.14], "Si230": [0.79, 1.15, 3.75], "Si90": [3.53], "O174": [2.37, 1.2, 3.91], "Hf275": [3.33, -0.53, 3.61], "O219": [4.65, 0.61, 4.83], "O140": [4.44, 3.66, 4.02], "O172": [-4.5, 2.53, 5.37], "Hf241": [4.24, 2.46, 5.8], "O190": [3.1, 1.36, 7.11], "O237": [2.8, 3.75, 6.37], "O270": [-5.57, 3.18, 7.47]}}, "change of HSE06's formation energy in a cell of twice the area, eV": 0.03}, {"charge": "−2", "formation_energy_eV": {"HSE06": 8.51, "HISS": 9.63}, "in_HSE06": {"net_spin_moment_mu_B": 0, "atoms": [{"atom": "Si254", "bonds_angstrom": {"O217": 1.648, "O164": 1.662, "O196": 1.676, "Si85": 2.37}, "bond_angles_degrees": [97.3, 100.3, 102.9, 113.9, 118.8, 120.4], "iao_charge": 1.31, "iao_charge_in_the_clean_stack": 1.81}, {"atom": "Si85", "bonds_angstrom": {"Si254": 2.37, "Si92": 2.39, "Si93": 2.408}, "bond_angles_degrees": [95.6, 102.7, 107.1], "iao_charge": -0.34, "iao_charge_in_the_clean_stack": 0.55}, {"atom": "Si77", "bonds_angstrom": {"Si66": 2.328, "Si76": 2.336, "Si75": 2.381}, "bond_angles_degrees": [98.2, 101.7, 105.6], "iao_charge_in_the_clean_stack": -0.04}, {"atom": "O174", "bonds_angstrom": {"Si230": 1.598, "Hf275": 1.987}, "bond_angles_degrees": [117.0], "iao_charge": -0.86, "iao_charge_in_the_clean_stack": -0.87}, {"atom": "Hf241", "bonds_angstrom": {"O237": 2.015, "O190": 2.063, "O270": 2.117, "O219": 2.124, "O140": 2.152, "O172": 2.182}, "iao_charge": 1.6, "iao_charge_in_the_clean_stack": 1.62}], "distances_across_the_defect_angstrom": {"Si254–Si85": 2.37}, "new_bonds_angstrom": {"Si85–Si254": 2.37}, "broken_bonds_angstrom": {"Si77–Si85": 2.93, "O174–Hf241": 3.0}, "largest_move_of_a_host_atom_angstrom": {"within 5 Å": 0.61, "beyond": 0.27}, "localised_orbitals": [{"eV": 1.68, "spin": "both", "filling": 1.0, "share_on_the_near_atoms": 0.57, "largest_shares": {"Si85": 0.24, "Si77": 0.18, "Si66": 0.07, "Si254": 0.07}}], "included_correction_for_periodic_images_eV": -0.07, "near_atoms_angstrom": {"Si85": [-0.47, -0.98], "Si254": [-0.82, 0.07, 1.33], "O196": [0.37, 0.87, 2.2], "O164": [-1.01, -1.21, 2.38], "O217": [-2.12, 1.01, 1.67], "Si92": [-1.7, 1.59, -1.72], "Si93": [-1.84, -2.25, -1.4], "O189": [0.24, -3.07, 1.31], "O99": [3.11, -1.5, -0.57], "H104": [-2.77, 2.04, -0.78], "O98": [3.29, 1.21, -0.42], "Si228": [0.1, -2.31, 2.7], "O102": [0.6, 3.62, -0.47], "Si77": [0.74, -0.08, -3.64], "Si136": [3.9, -0.23, 0.12], "Si90": [3.49], "Si230": [0.72, 1.11, 3.76], "O174": [2.31, 1.17, 3.89], "Si75": [2.33, 1.69, -3.76], "Si76": [2.1, -1.96, -3.87], "Hf275": [3.3, -0.53, 3.59], "Si66": [-0.28, -0.15, -5.73], "O219": [4.61, 0.62, 4.84], "O140": [4.42, 3.66, 4.02], "O172": [-4.53, 2.54, 5.4], "Hf241": [4.22, 2.47, 5.81], "O190": [3.08, 1.37, 7.12], "O237": [2.78, 3.76, 6.38], "O270": [5.29, 3.18, 7.49]}}}], "to_add_to_HSE06's_formation_energies_eV": {"with O from amorphous SiO₂ that is in equilibrium with the element Si": -4.29}, "charges_tried_and_not_held": {"r²SCAN": {"−2": "an electron lay in the stack's own empty states, wholly or in part"}}, "agreement_of_the_functionals": {"formation_energies_of_one_sign": "5 of 5"}, "run_times": ["r²SCAN relaxation in our DFT code (290 atoms): 198 s on 16 vCPUs (AMD EPYC).", "search of the defect's forms with the learned potential PET-MAD, 2 runs (289 atoms): 335 to 400 s each on 16 vCPUs (AMD EPYC).", "r²SCAN single point with a search for lower states in our DFT code (290 atoms): 184 s on 32 vCPUs (AMD EPYC).", "r²SCAN rough single points on the proposed forms in our DFT code, 2 runs (289 atoms): 136 to 287 s each on 16 vCPUs (AMD EPYC 9755).", "r²SCAN relaxation in our DFT code, 32 runs (289 to 290 atoms): 14 to 40 s each on one H100.", "relaxations with a learned potential, and not DFT, 10 runs (289 atoms): 7 to 18 s each on one shared H100.", "r²SCAN single point with a search for lower states in our DFT code, 8 runs (289 atoms): 19 to 64 s each on one H100.", "HSE06 relaxation in our DFT code (290 atoms): 464 s on 32 vCPUs (AMD EPYC).", "HSE06 single point with a search for lower states in our DFT code (290 atoms): 86 s on one H200.", "HSE06 relaxation in our DFT code, 13 runs (289 to 580 atoms): 23 to 253 s each on one H100.", "HSE06 single point with a search for lower states in our DFT code, 10 runs (289 atoms): 60 to 181 s each on one H100.", "HISS single point with a search for lower states in our DFT code, 5 runs (289 atoms): 78 to 96 s each on one H100.", "HISS single point with a search for lower states in our DFT code (290 atoms): 100 s on one H200.", "TASK single point with a search for lower states in our DFT code, 5 runs (289 atoms): 20 to 37 s each on one H100.", "TASK single point with a search for lower states in our DFT code (290 atoms): 185 s on 32 vCPUs (AMD EPYC)."]}